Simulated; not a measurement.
{"formula": "HfVSi", "space_group": "P4/nmm", "property": "surface energy and work function", "of": {"face": "(1 0 1)", "terminations": ["half a plane of Hf, with Hf at 0.72 Å beneath it as cut", "half a plane of Hf, with V at 0.45 Å beneath it as cut"]}, "method": {"name": "r²SCAN on a slab", "program": "dft", "known_error": "In our r²SCAN tests, work functions were 0.2 eV too low on average and up to 0.7 (37 faces of 16 crystals), and five elements' mean surface energies within 21% of measurement; compounds' are untested."}, "notes": ["The surface stress is rough: in our test on one face of a metal, it went from 0.8 to 1.9 N/m with the mesh and the thickness.", "The cut leaves half of one plane on each side, and a face that ends in a whole plane can have very different values.", "The cut breaks 17.1 Hf–V (3.16 Å), 15.4 Hf–Si (2.70 to 2.80 Å), 13.7 Hf–Hf (3.26 to 3.65 Å), 6.8 V–Si (2.54 Å) and 6.8 V–V (2.58 Å) bonds per nm², for the two new faces together.", "The slab's two sides differ, so its energy and stress are their means, and any pair of numbers is in the order of the terminations.", "The slab is bare and stoichiometric. A learned potential (PET-OMat) chose its cut and starting positions, from which r²SCAN relaxed it, with its middle held. A reconstruction may have been missed, and no other thickness was tried.", "The values leave out spin–orbit coupling."], "caution": "The crystal's structure or ground state is in some doubt; see the notes after the results.", "structure": {"origin_choice": 2, "cell": {"a": 3.645, "c": 7.151}, "sites": [["Hf", "2c", 0.25, 0.25, 0.3607], ["V", "2a", 0.75, 0.25, 0], ["Si", "2c", 0.25, 0.25, 0.753]], "relaxed_in": "r²SCAN", "starting_structure": "a calculated one from the Materials Project", "slab": {"atoms": 60, "thickness_A": 16.2, "surface_cell": {"a": 3.65, "b": 16.05, "gamma": 90.0}}}, "values": {"mean_surface_energy_J_per_m2": 3.01, "work_function_eV": [3.43, 3.44], "mean_tensile_surface_stress_averaged_over_directions_N_per_m": 1.2, "outer_atoms_move_out_from_slab_middle_A": [{"Hf": -0.17}, {"Hf": -0.23}]}, "ground_state": {"method": "r²SCAN", "program": "dft", "energy_above_hull_meV_per_atom": 0, "magnetic_order": "none"}, "notes_on_the_results": {"notes": ["Another cut of this face gives 2.9 J/m², as the mean of its two sides.", "The remaining notes are on the crystal's structure and ground state.", "Learned potentials relaxed some other structures of this formula and put them higher, and DFT didn't calculate them, so one may still be lower."]}, "run_times": {"this_property": ["The learned potential PET-OMat, first guess at the structure, which DFT may not use (6 atoms): 7 s on 4 vCPUs (AMD EPYC).", "The learned potential PET-OMat, screening and relaxations of candidate slabs, 3 runs (at most 112 atoms): from 40 s (1 face) to 2.0 min (12 faces) on 16 vCPUs (AMD EPYC), summing to 3.4 min.", "r²SCAN relaxation in a fixed cell, 4 runs (cell with vacuum): from 9 s (12 atoms, 100 k-points, 5 steps) to 5.1 min (60 atoms, 30 k-points, 6 steps) on 16 vCPUs (AMD EPYC), summing to 7.2 min.", "r²SCAN single point, 4 runs: from 16 s (6 atoms, 2,250 k-points) to 32 s (6 atoms, 2,100 k-points) on 4 vCPUs (AMD EPYC), summing to 96 s.", "r²SCAN single point, 4 runs: from 23 s (12 atoms, 1,200 k-points) to 4.2 min (60 atoms, 60 k-points, cell with vacuum) on 16 vCPUs (AMD EPYC), summing to 6.4 min.", "Together these used 4.6 vCPU-hours.", "These runs were for 4 cuts of its faces together."]}}